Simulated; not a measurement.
{"material": "P6₃/mcm Sc₅Si₃(10-10) on Pm-3m NbRh₃(100)", "family": "joints between two conductors", "design": {"substrate": "NbRh3", "film": "Sc5Si3", "fit": 1}, "method": "One abrupt interface between two stoichiometric slabs in vacuum, at 0 K, with the film strained to the substrate. Indices are on the axes of each space group's standard setting. Each crystal was relaxed beforehand in r²SCAN+rVV10 in VASP. The learned potential PET-MAD ranked its faces and endings, and with D3 chose the arrangement, and but for magnetic metals and some other magnets set the film's thinning and inner displacements and each slab's far face, which DFT holds as they are. r²SCAN+rVV10 in our DFT code (PAW, 480 eV, dipole correction) relaxed up to 6 Å on each side of the interface, and the same atoms of each slab alone, for up to three pairs of endings. The values are those of the pair with the highest work of separation less the cost of its two cuts, which is the potential's less what the bare slabs gain in DFT.", "check_against_measurements": {"summary": "The works were compared with published values for 30 pairs. The 6 pairs of solid elements, whose values rest on estimated surface energies, were 0.27 J/m² off (root mean square), but the 24 of a metal on a carbide, nitride or boride, mostly measured as liquid drops and then raised by 28% (the median by which the solid metals' calculated surface energies exceed their liquids' measured surface tensions), were 1.3 J/m² too high on average, and their differences hardly beat predicting none (1.15 against 1.26 J/m²). The work functions of 41 faces, nearly all of elements, were 0.31 eV off, and 0.11 eV too low on average. Works between other compounds, and the distance, are unchecked. About a fifth of the library was added after this comparison: most of its magnets, ordered alloys and semimetals, every crystal of over 24 atoms, and those with Pr, Nd or a noble gas.", "properties": {"work of separation": {"bar": "missed, with an error in a change of 1.18 J/m², against a bar of 0.45 and 1.44 for predicting no change", "least_change_taken_as_resolved": "1.45 J/m²"}, "contact potential": {"bar": "missed, with an error in a change of 0.41 eV, against a bar of 0.30 and 0.82 for predicting no change", "least_change_taken_as_resolved": "0.45 eV"}}}, "warnings": ["Nothing tests how far the two crystals would react in time, or whether this interface could be grown. Other faces, endings or oxygen contents can give very different values."], "substrate": {"formula": "NbRh3", "space_group": "Pm-3m", "lattice_lengths_A": [3.86, 3.86, 3.86], "face": "(100)", "cells_in_the_ending": 1, "outer_planes_before_relaxing": "Rh₂, NbRh at 1.9 Å", "on_the_relaxed_bare_face": "each element's outermost atom lies at a depth of 0.0 Å for Rh and 1.7 Å for Nb", "bare_work_function_eV": 4.65}, "film": {"formula": "Sc5Si3", "space_group": "P6_3/mcm", "lattice_lengths_A": [7.882, 7.882, 5.826], "face": "(10-10)", "cells_in_the_ending": 1, "outer_planes_before_relaxing": "Si₂, Sc₂ at 0.4 Å, Sc₂ at 1.0 Å, Sc₂Si₂ at 2.7 Å", "on_the_relaxed_bare_face": "each element's outermost atom lies at a depth of 0.0 Å for Si and 0.5 Å for Sc", "note": "The lattice lengths are the unstrained crystal's, and the bare levels the strained film's.", "bare_work_function_eV": 4.65}, "fit": "2 cells of Sc₅Si₃(10-10) on 6 of NbRh₃(100), with [1-210] along [010], in 89.4 Å² and 136 atoms; the film is strained by −0.6% and −2.1% in the plane and +0.8% along its normal", "values": {"work_of_separation_J_per_m2": 4.65, "shortest_distance_across_A": 2.26, "contact_potential_eV": -0.01}, "standard_errors": {}, "definitions": {"work_of_separation_J_per_m2": "The energy to part the interface into two relaxed slabs, with the film still strained.", "shortest_distance_across_A": "The shortest distance between an atom of the substrate and one of the film.", "contact_potential_eV": "The film's work function less the substrate's, on the bare faces that join."}, "search": ["the learned potential PET-MAD, with D3's dispersion, relaxed 48 placings of 6 pairs of endings, and has a work of separation of 4.97 J/m² for this one", "NbRh₃ ends, before relaxing and in one cell of its face, in Rh₂, NbRh at 1.9 Å", "Sc₅Si₃ ends, before relaxing and in one cell of its face, in Si₂, Sc₂ at 0.4 Å, Sc₂ at 1.0 Å, Sc₂Si₂ at 2.7 Å"], "other_endings": ["in the same DFT with Sc₅Si₃ ending in Sc₂, Sc₂ at 0.6 Å, Si₂ at 1.0 Å, Si₂ at 2.5 Å, which ranks 0.39 J/m² behind: contact potential −1.56 eV and work of separation 4.25 J/m², with a bare work function of 3.09 eV for Sc₅Si₃ and Sc–Rh nearest across (its joined cell's furthest atom, of Si, moved 1.20 Å)", "in the same DFT with Sc₅Si₃ ending in Sc₂Si₂, Sc₂ at 1.6 Å, Sc₂ at 2.3 Å, Si₂ at 2.7 Å, which ranks 0.52 J/m² behind: contact potential −1.32 eV and work of separation 4.12 J/m², with a bare work function of 3.33 eV for Sc₅Si₃ and Si–Rh nearest across (its joined cell's furthest atom, of Si, moved 1.69 Å; less sure, for a rearranged joined cell)"], "bonding": "shortest distance across 2.26 Å (Si–Rh, the film's atom first); contacts within 1.17 times their covalent radii and 0.7 Å of both atoms' shortest: Si–Rh 16.8 per nm² at 2.26–2.72 Å, Sc–Rh 22.4 per nm² at 2.51–3.02 Å", "structure": {"cell_A": [[7.719, 0.0, 0.0], [0.0, 11.579, 0.0], [0.0, 0.0, 38.4]], "symbols": "Nb Rh Rh Rh Nb Rh Rh Rh Nb Rh Rh Rh Nb Rh Rh Rh Nb Rh Rh Rh Nb Rh Rh Rh Nb Rh Rh Rh Nb Rh Rh Rh Nb Rh Rh Rh Nb Rh Rh Rh Nb Rh Rh Rh Nb Rh Rh Rh Nb Rh Rh Rh Nb Rh Rh Rh Nb Rh Rh Rh Nb Rh Rh Rh Nb Rh Rh Rh Nb Rh Rh Rh Si Si Sc Sc Sc Sc Sc Sc Si Si Sc Sc Sc Sc Si Si Si Si Sc Sc Sc Sc Sc Sc Si Si Sc Sc Sc Sc Si Si Si Si Sc Sc Sc Sc Sc Sc Si Si Sc Sc Sc Sc Si Si Si Si Sc Sc Sc Sc Sc Sc Si Si Sc Sc Sc Sc Si Si", "substrate_atoms": 72, "positions_from_the_learned_potential_A": [[0.0, 11.58, 7.58], [1.93, 1.93, 7.53], [7.72, 1.93, 9.39], [1.93, 11.58, 9.39], [7.72, 0.0, 11.38], [1.93, 1.93, 11.34], [0.0, 1.92, 13.24], [1.91, 11.58, 13.25], [0.03, 11.58, 15.25], [1.87, 1.93, 15.23], [7.69, 1.81, 17.26], [2.08, 0.0, 17.26], [0.0, 3.86, 7.58], [1.93, 5.79, 7.53], [7.72, 5.79, 9.39], [1.93, 3.86, 9.39], [7.72, 3.86, 11.38], [1.93, 5.79, 11.34], [0.0, 5.79, 13.26], [1.92, 3.85, 13.25], [0.0, 3.84, 15.22], [1.97, 5.79, 15.14], [0.04, 5.79, 17.0], [1.9, 3.96, 17.15], [0.0, 7.72, 7.58], [1.93, 9.65, 7.53], [7.72, 9.65, 9.39], [1.93, 7.72, 9.39], [7.72, 7.72, 11.38], [1.93, 9.65, 11.34], [0.0, 9.66, 13.24], [1.92, 7.73, 13.25], [0.0, 7.75, 15.23], [1.86, 9.65, 15.24], [7.68, 9.78, 17.31], [1.9, 7.61, 17.17], [3.86, 11.58, 7.58], [5.79, 1.93, 7.53], [3.86, 1.93, 9.39], [5.79, 11.58, 9.39], [3.86, 0.0, 11.38], [5.79, 1.93, 11.34], [3.85, 1.94, 13.26], [5.79, 11.58, 13.26], [3.77, 0.0, 15.16], [5.83, 1.96, 15.16], [3.88, 2.03, 16.96], [5.64, 0.0, 16.91], [3.86, 3.86, 7.58], [5.79, 5.79, 7.53], [3.86, 5.79, 9.39], [5.79, 3.86, 9.39], [3.86, 3.86, 11.38], [5.79, 5.79, 11.34], [3.87, 5.79, 13.22], [5.8, 3.87, 13.24], [3.86, 3.9, 15.2], [5.79, 5.79, 15.2], [3.89, 5.78, 17.08], [5.86, 3.81, 17.16], [3.86, 7.72, 7.58], [5.79, 9.65, 7.53], [3.86, 9.65, 9.39], [5.79, 7.72, 9.39], [3.86, 7.72, 11.38], [5.79, 9.65, 11.34], [3.85, 9.64, 13.27], [5.8, 7.71, 13.25], [3.86, 7.68, 15.2], [5.84, 9.62, 15.17], [3.88, 9.55, 16.95], [5.85, 7.76, 17.17], [6.0, 8.65, 30.87], [2.74, 5.75, 30.87], [0.51, 4.3, 30.4], [0.51, 7.2, 30.4], [5.29, 5.75, 29.99], [3.45, 8.65, 29.99], [6.22, 8.65, 28.19], [2.52, 5.75, 28.19], [1.37, 8.65, 28.18], [7.37, 5.76, 28.19], [3.44, 8.65, 26.52], [5.3, 5.75, 26.52], [0.51, 4.31, 25.92], [0.51, 7.2, 25.92], [2.85, 5.75, 25.5], [5.89, 8.65, 25.49], [2.03, 8.65, 24.05], [6.71, 5.75, 24.04], [4.34, 4.32, 23.61], [4.34, 7.19, 23.61], [1.4, 5.76, 22.95], [7.3, 8.65, 22.98], [2.34, 8.71, 21.33], [6.29, 5.75, 21.33], [5.19, 8.56, 21.36], [3.46, 5.75, 21.3], [7.31, 8.37, 19.46], [1.35, 5.73, 19.37], [4.02, 4.16, 19.05], [4.0, 7.37, 19.05], [6.17, 5.77, 18.62], [2.06, 9.45, 18.51], [6.0, 2.86, 30.87], [2.74, 11.54, 30.87], [0.51, 10.09, 30.4], [0.51, 1.41, 30.4], [5.29, 11.54, 29.99], [3.45, 2.86, 29.99], [6.22, 2.86, 28.19], [2.52, 11.54, 28.19], [1.37, 2.86, 28.18], [7.37, 11.55, 28.19], [3.44, 2.86, 26.52], [5.3, 11.54, 26.52], [0.51, 10.1, 25.92], [0.51, 1.41, 25.92], [2.85, 11.54, 25.5], [5.89, 2.86, 25.49], [2.03, 2.87, 24.05], [6.71, 11.54, 24.04], [4.4, 10.08, 23.64], [4.4, 1.43, 23.64], [1.49, 11.54, 23.1], [7.3, 2.87, 22.98], [2.33, 2.82, 21.33], [6.44, 11.55, 21.42], [5.18, 2.94, 21.36], [3.63, 11.53, 21.46], [7.25, 3.09, 19.49], [1.48, 11.56, 19.97], [4.69, 10.14, 19.24], [4.58, 1.35, 19.25], [6.92, 0.03, 18.78], [2.03, 2.13, 18.52]], "relaxed_positions_A": [[0.0, 11.58, 7.58], [1.93, 1.93, 7.53], [7.72, 1.93, 9.39], [1.93, 11.58, 9.39], [7.72, 0.0, 11.38], [1.93, 1.93, 11.34], [0.0, 1.92, 13.25], [1.92, 11.58, 13.25], [0.02, 11.58, 15.23], [1.86, 1.92, 15.24], [7.68, 1.84, 17.26], [2.04, -0.0, 17.28], [0.0, 3.86, 7.58], [1.93, 5.79, 7.53], [7.72, 5.79, 9.39], [1.93, 3.86, 9.39], [7.72, 3.86, 11.38], [1.93, 5.79, 11.34], [0.0, 5.79, 13.27], [1.92, 3.85, 13.26], [-0.0, 3.85, 15.21], [1.96, 5.79, 15.16], [0.05, 5.79, 17.01], [1.92, 3.94, 17.15], [0.0, 7.72, 7.58], [1.93, 9.65, 7.53], [7.72, 9.65, 9.39], [1.93, 7.72, 9.39], [7.72, 7.72, 11.38], [1.93, 9.65, 11.34], [0.0, 9.66, 13.25], [1.92, 7.73, 13.26], [-0.0, 7.73, 15.22], [1.86, 9.65, 15.24], [7.68, 9.75, 17.29], [1.91, 7.63, 17.16], [3.86, 11.58, 7.58], [5.79, 1.93, 7.53], [3.86, 1.93, 9.39], [5.79, 11.58, 9.39], [3.86, 0.0, 11.38], [5.79, 1.93, 11.34], [3.85, 1.94, 13.27], [5.79, 11.58, 13.26], [3.79, -0.0, 15.17], [5.83, 1.95, 15.19], [3.88, 2.02, 16.98], [5.67, 0.0, 16.94], [3.86, 3.86, 7.58], [5.79, 5.79, 7.53], [3.86, 5.79, 9.39], [5.79, 3.86, 9.39], [3.86, 3.86, 11.38], [5.79, 5.79, 11.34], [3.87, 5.79, 13.24], [5.8, 3.87, 13.25], [3.86, 3.89, 15.21], [5.79, 5.79, 15.2], [3.88, 5.78, 17.1], [5.84, 3.83, 17.17], [3.86, 7.72, 7.58], [5.79, 9.65, 7.53], [3.86, 9.65, 9.39], [5.79, 7.72, 9.39], [3.86, 7.72, 11.38], [5.79, 9.65, 11.34], [3.85, 9.64, 13.28], [5.8, 7.71, 13.25], [3.86, 7.68, 15.21], [5.83, 9.62, 15.19], [3.88, 9.56, 16.98], [5.84, 7.75, 17.18], [6.0, 8.66, 30.93], [2.74, 5.77, 30.93], [0.51, 4.32, 30.45], [0.51, 7.21, 30.46], [5.29, 5.76, 30.05], [3.46, 8.66, 30.05], [6.22, 8.66, 28.25], [2.52, 5.76, 28.25], [1.37, 8.66, 28.24], [7.37, 5.77, 28.25], [3.44, 8.66, 26.58], [5.3, 5.77, 26.58], [0.51, 4.32, 25.98], [0.51, 7.21, 25.98], [2.85, 5.76, 25.55], [5.89, 8.66, 25.55], [2.03, 8.67, 24.11], [6.71, 5.76, 24.1], [4.35, 4.33, 23.66], [4.35, 7.2, 23.67], [1.41, 5.77, 23.0], [7.3, 8.66, 23.03], [2.35, 8.73, 21.39], [6.29, 5.77, 21.39], [5.2, 8.57, 21.4], [3.47, 5.77, 21.35], [7.29, 8.39, 19.46], [1.37, 5.76, 19.36], [4.01, 4.17, 19.07], [4.0, 7.38, 19.07], [6.14, 5.78, 18.6], [2.05, 9.45, 18.54], [6.0, 2.87, 30.93], [2.74, 11.56, 30.93], [0.51, 10.11, 30.45], [0.51, 1.43, 30.46], [5.29, 11.55, 30.05], [3.46, 2.87, 30.05], [6.22, 2.87, 28.25], [2.52, 11.55, 28.25], [1.37, 2.87, 28.24], [7.37, 11.56, 28.25], [3.44, 2.87, 26.58], [5.3, 11.56, 26.58], [0.51, 10.11, 25.98], [0.51, 1.42, 25.98], [2.85, 11.55, 25.55], [5.89, 2.88, 25.55], [2.03, 2.88, 24.11], [6.71, 11.55, 24.1], [4.4, 10.09, 23.7], [4.4, 1.44, 23.7], [1.5, 11.56, 23.16], [7.3, 2.88, 23.04], [2.35, 2.81, 21.39], [6.45, 11.57, 21.46], [5.19, 2.95, 21.4], [3.65, 11.55, 21.51], [7.26, 3.12, 19.47], [1.49, 11.56, 20.02], [4.67, 10.16, 19.28], [4.61, 1.36, 19.28], [6.97, 0.01, 18.79], [2.04, 2.12, 18.54]], "largest_force_eV_per_A": 0.016}, "run_times": ["structure search with the learned potential PET-MAD and D3 (136 atoms): 321 s on 16 vCPUs (AMD EPYC).", "r²SCAN+rVV10 relaxation of a slab in our DFT code, 7 runs (64 to 136 atoms): 45 to 476 s each on 16 vCPUs (AMD EPYC).", "r²SCAN+rVV10 single point of a slab in our DFT code, 7 runs (64 to 136 atoms): 53 to 1,028 s each on 16 vCPUs (AMD EPYC, Intel Xeon)."]}